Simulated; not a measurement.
{"step": "Si–H → bare Si + H on a nearby anion", "site": "a dangling bond on Si, backed by two Si and one Ge", "place": "0.4 Å into the Si₀.₇₅Ge₀.₂₅ from interface 1, the upper (001) face of Si₀.₇₅Ge₀.₂₅ under SiO₂", "stack": "HfO₂/SiO₂ on Si₀.₇₅Ge₀.₂₅(001)", "series": ["the step X–H → bare X + H on a nearby anion (X is the site's own atom), at the dangling bonds in a stack of HfO₂/SiO₂ on Si₀.₇₅Ge₀.₂₅(001)"], "model": "The clean cell has 289 atoms and is 10.9 × 10.9 Å in the plane. It repeats 16 Å of Si₀.₇₅Ge₀.₂₅, 6 Å of amorphous SiO₂, 10 Å of amorphous HfO₂ and 6 Å of amorphous SiO₂, with no vacuum. The cell is a periodic stack of 16 Å of Si₀.₇₅Ge₀.₂₅(001), at Si's r²SCAN lattice in the plane, and 10 Å of amorphous HfO₂, of about 9.5 g/cm³, with 6 Å of amorphous SiO₂ between them on each side. The alloy is ordered, and its outermost plane on each face is all Si. The channel's two faces have 24 Si–O and 4 Si–H bonds, and 2 Si–Si between their own atoms. The film has just enough oxygen to close every shell. The learned potentials NEP89 and PET-MAD melted the film and cooled it over about 160 ps, with restraints that kept the faces' chosen bonds, the layers and a small dipole, and kept it from crystallising. It was chosen from several such quenches for a clean gap and a weak field in the channel, in r²SCAN, as HfO₂/SiO₂ on Si(001), whose elements were then changed. r²SCAN made and undid 12 defects in it, to let it settle, and relaxed its atoms and its period. A real interface has many local structures, and this is only one model.", "method": "Plane-wave PAW DFT in our DFT code, with waves that fade out about a cutoff of 510 eV and end at 561, the one k-point (¼, ¼, ¼) and 0.01 eV of Gaussian smearing. A model of springs sketched routes for this step, with its possible partners and the sides from which they meet. A learned potential followed those, and proposed 2 routes. The meta-GGA r²SCAN took a single point at each one's top, and relaxed the ends of each, with all atoms free in a fixed lattice. It ran a climbing-image nudged elastic band of five inner images on 1 of them. The screened hybrid HSE06 then relaxed that route's ends and band again. The values in the double range-separated hybrid HISS are single points on HSE06's structures. The values in the GGA RPBE are single points on r²SCAN's structures. The periodic images of each stage's fitted dipole are removed by this study's own model of layered dielectrics. Every functional's start, top and end were solved with a search for lower electronic states. This is one step at one site of one model, and another mechanism can be lower. The energies have no vibrations, tunnelling or temperature.", "known_errors": "Against 10 measured activation energies of H₂'s reaction with dangling bonds and of the H's loss, with zero-point terms, HSE06 was 0.35 eV off on average (16% of their size). That missed our marks, but beat predicting no change between like cases. The others' mean misses were: HISS 0.36 eV (17%), r²SCAN 0.39 eV (18%). At the Si and Ge of a channel, its barriers counted from H₂ in the gas were on average 0.33 eV too low (21%), and its energies to free an H atom 0.48 eV too high (18%). Some of the measured barriers count from H₂ dissolved in the oxide, which could move that first error by 0.1 eV (6%) either way. Those are all in Si, SiGe, SiC or SiO₂, and no other material's, passivant's or step's energy was checked. In 162 cases drawn at random, a wider search from another seed found a top over 0.1 eV lower in r²SCAN for 11, by up to 1.05 eV (65% of its barrier). In 124 cases, VASP's r²SCAN barrier on the same structures differed by 0.01 eV on average (0.9%).", "conventions": "The reaction energy is the end's less the start's. Each is this route's own local minimum, with the reactants or the products side by side, and their lowest form can lie well under it. Atoms keep their numbers in the clean stack, but for added ones and the site's own H, which follow those, and z runs across the layers. Each near atom is given in one periodic image, so a bond may cross the cell's edge. An IAO charge is an atom's charge in our DFT code's intrinsic atomic orbitals.", "bonds_in_HSE06": {"broken": ["Si93–H290"], "formed": ["O103–H290"]}, "barrier_eV": {"HSE06": 2.62, "HISS": 2.87, "r²SCAN": 2.6, "RPBE": 2.47}, "reverse_barrier_eV": {"HSE06": 0.44, "HISS": 0.49, "r²SCAN": 0.36, "RPBE": 0.42}, "reaction_energy_eV": {"HSE06": 2.18, "HISS": 2.38, "r²SCAN": 2.24, "RPBE": 2.05}, "agreement_of_the_functionals": {"spread_of_the_barrier": "0.40 eV, or 15% of HSE06's barrier", "all_give_the_reaction_energy_one_sign": true}, "paths": {"HSE06": {"distance_along_it_angstrom": [0.0, 0.71, 1.51, 1.64, 2.29, 3.26, 3.48], "uncorrected_energy_eV": [0.0, 0.13, 0.91, 1.16, 2.62, 2.2, 2.19], "lengths_angstrom": {"Si93–H290": [1.49, 1.49, 1.52, 1.54, 1.94, 2.78, 2.89], "O103–H290": [3.56, 3.07, 2.2, 2.05, 1.24, 0.97, 0.97]}}, "r²SCAN": {"distance_along_it_angstrom": [0.0, 0.62, 1.2, 1.8, 2.36, 3.06, 3.63], "uncorrected_energy_eV": [0.0, 0.07, 0.43, 1.41, 2.61, 2.28, 2.25], "lengths_angstrom": {"Si93–H290": [1.49, 1.49, 1.5, 1.57, 1.97, 2.64, 2.96], "O103–H290": [3.58, 3.22, 2.62, 1.92, 1.23, 0.98, 0.97]}}}, "hydrogen's_vibrations_in_r²SCAN": {"moving_atoms_with_all_others_held": ["H290"], "harmonic_modes_per_cm": {"start": [588, 598, 2127], "top": ["1294i", 874, 1277], "end": [385, 1105, 3509]}, "zero_point_energy_to_add_eV": {"barrier": {"H": -0.072, "D": -0.051}, "reverse_barrier": {"H": -0.177, "D": -0.125}, "reaction_energy": {"H": 0.105, "D": 0.074}}}, "rates": {"about": "Estimates as (kT/h) exp(−barrier/kT), with any zero-point term above, and with no entropy or tunnelling. They are for atoms that already lie as at that end, so the supply of a reactant isn't in them. A barrier under 0.15 eV has none, nor has a path with no top between its ends, or an end that is held or that lies over a dip. The isotope ratio is from the harmonic partition functions of the modes above. An error of 0.1 eV is a factor of 18 at 125 °C, and of 6 at 400 °C.", "forward at 125 °C": {"log10_per_second": {"HSE06": -19.3, "HISS": -22.5, "r²SCAN": -19.1, "RPBE": -17.4}, "spread_in_decades": 5.1, "rate_over_that_with_D_for_every_moving_H": 2.2}, "forward at 400 °C": {"log10_per_second": {"HSE06": -5.9, "HISS": -7.8, "r²SCAN": -5.8, "RPBE": -4.8}, "spread_in_decades": 3.0, "rate_over_that_with_D_for_every_moving_H": 1.7}, "reverse at 125 °C": {"log10_per_second": {"HSE06": 9.6, "HISS": 9.0, "r²SCAN": 10.6, "RPBE": 9.8}, "spread_in_decades": 1.6, "rate_over_that_with_D_for_every_moving_H": 5.1}, "reverse at 400 °C": {"log10_per_second": {"HSE06": 11.2, "HISS": 10.8, "r²SCAN": 11.8, "RPBE": 11.3}, "spread_in_decades": 1.0, "rate_over_that_with_D_for_every_moving_H": 2.8}}, "electrons_in_HSE06": {"gap of Si₀.₇₅Ge₀.₂₅, eV": 0.91, "start": {"iao_charges": {"H290": -0.06, "Si93": 0.09, "O103": -0.9}}, "top": {"iao_charges": {"H290": 0.25, "Si93": -0.21, "O103": -0.8}}, "end": {"iao_charges": {"H290": 0.43, "Si93": -0.28, "O103": -0.76}, "localised orbitals over the valence edge of Si₀.₇₅Ge₀.₂₅": [{"eV": -0.37, "spin": "both", "filling": 1.0, "largest_shares": {"Si93": 0.29, "Ge87": 0.05, "Si92": 0.05}}]}}, "ends_in_HSE06": {"start": [{"atom": "H290", "bonds_angstrom": {"Si93": 1.491}}, {"atom": "Si93", "bonds_angstrom": {"H290": 1.491, "Si82": 2.362, "Ge87": 2.412, "Si92": 2.435}, "bond_angles_degrees": [105.4, 108.1, 109.2, 110.3, 111.1, 112.6]}, {"atom": "O103", "bonds_angstrom": {"Si275": 1.634, "Si92": 1.669}, "bond_angles_degrees": [140.7]}], "end": [{"atom": "H290", "bonds_angstrom": {"O103": 0.972}}, {"atom": "Si93", "bonds_angstrom": {"Si82": 2.393, "Si92": 2.395, "Ge87": 2.446}, "bond_angles_degrees": [94.0, 98.5, 100.3]}, {"atom": "O103", "bonds_angstrom": {"H290": 0.972, "Si275": 1.732, "Si92": 2.022}, "bond_angles_degrees": [98.7, 107.0, 138.5]}]}, "near_atoms_in_HSE06_angstrom": {"start": {"H290": [1.56, 1.09, -0.1], "O103": [-1.25, -1.09, -0.09], "Si93": [1.33, 0.67, -1.51], "Si92": [-0.47, -0.98, -1.56], "Si275": [-2.45, -0.38, 0.77], "O214": [-1.76, 0.52, 1.93], "O100": [-3.42, 0.5, -0.2], "O98": [-2.16, 2.52, -1.18], "O120": [-1.06, 3.05, 1.85], "Si82": [0.56, 2.47, -2.83], "Si83": [-2.08, -0.15, -3.03], "Si254": [-1.67, 1.9, 2.78], "Si89": [-3.18, 1.32, -1.61], "O205": [-3.39, -1.49, 1.46], "Si84": [0.51, -2.84, -2.71], "Ge87": [3.31, -0.23, -2.56], "Si90": [-1.09, 3.64, -1.68], "O201": [2.93, 0.33, 3.23], "Ge74": [-0.77, 1.25, -4.4], "Ge79": [1.96, -1.56, -4.15], "H102": [-2.95, -3.94, -0.57], "Si96": [4.53, -1.92, -1.27], "O289": [3.75, 2.63, 2.21], "O105": [4.44, 3.34, -0.25]}, "top, those over 0.1 Å from the start": {"H290": [0.0, 0.0, 0.0], "O103": [-0.99, -0.74, -0.07], "Si93": [1.24, 0.62, -1.35], "Si92": [-0.44, -0.99, -1.8], "Si83": [-2.18, -0.17, -3.07], "O205": [-3.26, -1.56, 1.33], "Ge87": [3.24, -0.23, -2.48]}, "end, those over 0.1 Å from the start": {"H290": [-0.36, -0.69, 0.56], "O103": [-1.14, -0.94, 0.02], "Si93": [1.4, 0.73, -1.23], "Si92": [-0.28, -0.87, -1.8], "Si275": [-2.53, -0.3, 0.83], "Si82": [0.6, 2.38, -2.76]}}, "run_times": ["r²SCAN relaxation in our DFT code (289 atoms): 197 s on 16 vCPUs (AMD EPYC).", "r²SCAN single point with a search for lower states in our DFT code (289 atoms): 242 s on 32 vCPUs (AMD EPYC).", "sketches of the reaction's routes from a model of springs: 5 s on 2 vCPUs (AMD EPYC).", "searches for saddles and their ends with a learned potential, and not DFT (289 atoms): 12 s on one shared H100.", "r²SCAN single point in our DFT code, 2 runs (289 atoms): 76 to 101 s each on 16 vCPUs (AMD EPYC).", "r²SCAN relaxation of a reaction's end in our DFT code, 4 runs (289 atoms): 180 to 366 s each on 16 vCPUs (AMD EPYC, Intel Xeon).", "r²SCAN elastic band in our DFT code (289 atoms): 1,208 s on 32 vCPUs (AMD EPYC).", "r²SCAN single point with a search for lower states in our DFT code, 3 runs (289 atoms): 24 to 41 s each on one H100.", "HSE06 relaxation in our DFT code (289 atoms): 642 s on 32 vCPUs (AMD EPYC).", "HSE06 single point with a search for lower states in our DFT code (289 atoms): 87 s on one H200.", "HSE06 relaxation of a reaction's end in our DFT code (289 atoms): 434 s on 32 vCPUs (AMD EPYC 9755).", "HSE06 relaxation of a reaction's end in our DFT code (289 atoms): 30 s on one H100.", "HSE06 elastic band in our DFT code (289 atoms): 160 s on one H100.", "HSE06 single point with a search for lower states in our DFT code, 3 runs (289 atoms): 79 to 81 s each on one H100.", "HISS single point with a search for lower states in our DFT code, 4 runs (289 atoms): 98 to 111 s each on one H100.", "RPBE single point with a search for lower states in our DFT code, 3 runs (289 atoms): 14 s each on one H100.", "RPBE single point with a search for lower states in our DFT code (289 atoms): 91 s on 32 vCPUs (AMD EPYC).", "r²SCAN displacements of hydrogen in our DFT code, 3 runs (289 atoms): 448 to 1,061 s each on 16 vCPUs (AMD EPYC, Intel Xeon)."]}